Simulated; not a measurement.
{"formula": "Zn2AlAsO6", "space_group": "C2/c", "property": "relaxed structure and formation energy", "method": {"name": "r²SCAN", "program": "dft", "known_error": "On oxides and halides in our tests, it missed measured formation enthalpies by 0.07 eV per atom and volumes by 1% on average. Its competing phases and elements may have used any of our builds. Put on one zero, their energies agreed within 0.13 meV per atom in nine of ten, but about one magnetic run in fifty ended in another state."}, "notes": ["A learned potential took the relaxation's first steps, and DFT finished it. No distortion of lower symmetry was looked for, except any that an order of spins or orbitals brings, so the crystal may be unstable against one.", "The hull is built from a list of measured and predicted phases of these elements, in the same method. Most of those were relaxed by a learned potential and then loosely by DFT, which in a few left the potential's cell as it was.", "A label such as O1 counts that element's sites, in the structure's order.", "Our list of phases has no other structure of this formula, so none was compared.", "The gap in r²SCAN is typically 20 to 30% too narrow, by our tests."], "values": {"formation_energy_eV_per_atom": -1.967, "energy_above_hull_meV_per_atom": 41, "cohesive_energy_eV_per_atom": 4.61, "band_gap_eV": 3.08, "gap_is_direct": false, "least_direct_gap_eV": 3.13, "density_g_per_cm3": 5.39, "volume_Å3_per_atom": 10.13, "magnetic_order": "none", "dimensions_of_bonding": 3, "is_polar": false, "nearest_neighbours_Å": {"As–O": 1.77, "Al–O": 1.86, "Zn–O": 1.92}, "neighbours": {"Zn": "4 O at 1.92 to 1.98 Å [ZnO₄ tetrahedron, angles 102 to 122°]", "Al": "6 O (2 at 1.86, 2 at 1.93 and 2 at 1.96 Å) [AlO₆ octahedron, angles 79 to 101°]", "As": "6 O (2 at 1.77, 2 at 1.81 and 2 at 1.98 Å) [AsO₆ octahedron, uneven bonds, angles 79 to 100°]", "O1": "1 As at 1.81 Å, 1 Al at 1.86 Å and 1 Zn at 1.92 Å", "O2": "2 Al at 1.93 and 1.96 Å, 1 As at 1.98 Å and 1 Zn at 1.98 Å", "O3": "1 As at 1.77 Å and 2 Zn at 1.95 and 1.96 Å"}, "shortest_distances_of_other_pairs_Å": {"Al–Al": 2.89, "Zn–Zn": 3.02, "Zn–Al": 3.25}, "lowest_mixture_of_other_formulas": [{"formula": "Zn3(AsO4)2", "space_group": "P2_1/c", "share_of_atoms": 0.65, "formation_energy_eV_per_atom": -1.529, "structure_is_from": "the Materials Project"}, {"formula": "ZnAl2O4", "space_group": "Fd-3m", "share_of_atoms": 0.35, "formation_energy_eV_per_atom": -2.897, "structure_is_from": "the Materials Project"}], "energy_above_that_mixture_meV_per_atom": 41}, "structure": {"cell": {"a": 9.525, "b": 8.597, "c": 4.989, "beta": 97.34}, "sites": [["Zn", "8f", 0.1886, 0.0986, 0.2906], ["Al", "4e", 0, 0.4146, 0.25], ["As", "4e", 0, 0.7623, 0.25], ["O", "8f", 0.1003, 0.2667, 0.0804], ["O", "8f", 0.1033, 0.4153, 0.6149], ["O", "8f", 0.1238, 0.105, 0.6459]], "relaxed_in": "r²SCAN", "before_relaxation": {"source": "a calculated one from the Alexandria database", "space_group": "C2/c", "cell": {"a": 9.673, "b": 8.724, "c": 5.07, "beta": 97.58}, "sites": [["Zn", "8f", 0.1879, 0.0989, 0.2934], ["Al", "4e", 0, 0.4148, 0.25], ["As", "4e", 0, 0.7619, 0.25], ["O", "8f", 0.0999, 0.2674, 0.0826], ["O", "8f", 0.103, 0.416, 0.6155], ["O", "8f", 0.1248, 0.1051, 0.6482]]}}, "notes_on_the_results": {"notes": ["Through its 4 O, Zn shares corners with 2 Zn (Zn–O–Zn 101°), 3 Al and 4 As. Through its 6 O, Al shares edges with 2 Al and 3 As, and corners with 6 Zn. Through its 6 O, As shares edges with 3 Al, and corners with 8 Zn.", "The formation energy is relative to hcp Zn, fcc Al, black As (not its usual form) and O₂ molecules.", "No moments survive from a start with parallel spins.", "The band gap is indirect, from a point near k = (0.13, 0.32, −0.32) to Γ. The least direct gap lies at Γ. Here k is in the reciprocal axes of the conventional cell."]}, "run_times": {"relaxation_and_ground_state": ["The learned potential PET-MAD, first guess at the structure, which DFT may not use (20 atoms): 15 s on 4 vCPUs (Intel Xeon).", "r²SCAN single point (20 atoms, 48 k-points, spin-polarised): 16 s on 4 vCPUs (AMD EPYC).", "r²SCAN single point (20 atoms, 196 k-points): 10 s on 16 vCPUs (AMD EPYC).", "r²SCAN relaxation (20 atoms, 48 k-points, 5 steps): 30 s on 16 vCPUs (AMD EPYC).", "r²SCAN single point with band energies, 3 runs (20 atoms, 48 k-points): from 8 s (bands at 46 k-points) to 12 s (bands at 122 k-points) on 16 vCPUs (AMD EPYC), summing to 28 s.", "Together these used 20 vCPU-minutes."]}}